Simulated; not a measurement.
{"formula": "Sr4SbSe2", "space_group": "Cmcm", "property": "band gap", "method": {"name": "HSE06, without phonons or spin–orbit coupling, but for the values that name the coupling", "program": "dft", "known_error": "We have no test on such magnets, and in our tests on 44 magnetic insulators of 3d metals HSE06 missed the measured gap by 0.7 eV on average."}, "notes": ["Whether the gap is direct is judged in the zone of the magnetic cell, which is twice as large as the crystal's primitive cell and folds its bands.", "That is with the moments along c, and is only an estimate, since a magnet's band edges may be other states in the two methods.", "The remaining notes are on the crystal's structure and ground state.", "r²SCAN+rVV10 can choose the wrong magnetic order, or give one to a crystal that really has none."], "structure": {"cell": {"a": 4.529, "b": 14.444, "c": 14.838}, "sites": [["Sr", "4a", 0, 0, 0], ["Sr", "4c", 0, 0.4448, 0.25], ["Sr", "8f", 0, 0.2706, 0.625], ["Sb", "4c", 0, 0.1118, 0.25], ["Se", "8f", 0, 0.3661, 0.0566]], "relaxed_in": "r²SCAN+rVV10", "starting_structure": "a calculated one from the Alexandria database"}, "values": {"band_gap_eV": 0.63, "gap_type": "indirect", "least_direct_gap_eV": 0.67, "band_gap_with_spin_orbit_eV": 0.63}, "ground_state": {"method": "r²SCAN+rVV10", "program": "dft", "energy_above_hull_meV_per_atom": 68, "band_gap_eV": 0.43, "band_gap_with_spin_orbit_eV": 0.43, "magnetic_order": "antiferromagnetic"}, "notes_on_the_results": {"notes": ["Spin–orbit coupling doesn't change the gap in r²SCAN+rVV10 on this structure, and so is taken not to change HSE06's.", "The remaining notes are on the crystal's structure and ground state.", "Each spin is spread over several atoms or lies between them. The spin density's absolute value adds up to 0.89 μB per formula unit, and the moments within atomic spheres, without their signs, to 0.16. The state that counts as parallel spins has a net moment of 1.00 μB per formula unit."]}, "run_times": {"this_property": ["HSE06 single point with band energies (28 atoms, 6 k-points, bands at 7 k-points, spin-polarised): 3.8 min on 32 vCPUs (Intel Xeon)."]}}